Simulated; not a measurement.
{"formula": "Ca3SbBO3", "space_group": "P6_3/mmc", "property": "point defect", "of": {"defect": "interstitial H"}, "method": {"name": "HSE06 supercell at one k-point, with the atoms held where r²SCAN left them after a search in PBEsol, and corrected for its size", "program": "VASP 6.6.1, with our DFT code for the band gap and the permittivities, and pydefect 0.10.1 for the correction", "known_error": "Hydrogen's levels were 0.09 eV from measured ones on average in eight semiconductors; it binds localised holes less deeply than our study in r²SCAN, by up to 2 eV in the widest gaps."}, "notes": ["Charges from +1 to −1 were calculated, in a supercell of 64 atoms whose images lie 10.3 Å apart. There, at one mean-value k-point, away from Γ, VASP relaxed eleven defect structures with PBEsol, and then, with r²SCAN, the best at each charge that the defect held. A relaxation stops, often at its first step in the second functional, once it is predicted to gain under 4 meV more in the first or 8 meV in the second, and that gain is counted. One that runs out of steps may have up to 50 meV left. The size correction (after Kumagai and Oba) uses a static permittivity of 10.0 to 13.8 by axis.", "Only its likeliest places were calculated, so a lower one may have been missed. Only the nearest neighbours are listed, so longer bonds may be left out.", "The remaining notes are on the crystal's structure and ground state.", "The gap in r²SCAN is typically 20 to 30% too narrow, by our tests.", "With spin–orbit coupling a gap in r²SCAN is usually too narrow, so it needn't be nearer the real one than the gap without."], "caution": "Some of these results are doubtful; see the notes after them.", "structure": {"cell": {"a": 5.132, "c": 12.781}, "sites": [["Ca", "2b", 0, 0, 0.25], ["Ca", "4f", "1/3", "2/3", 0.6135], ["Sb", "2a", 0, 0, 0], ["B", "2c", "1/3", "2/3", 0.25], ["O", "6h", 0.4879, 0.9758, 0.25]], "relaxed_in": "r²SCAN", "starting_structure": "a calculated one, made by putting other elements into a structure from the Materials Project or the Crystallography Open Database and relaxing it with the learned potential PET-OMat"}, "values": {"host_band_gap_eV": 2.89, "stable_charges": [1, -1], "transition_levels": [{"charges": "+1/-1", "above_valence_band_eV": 1.28, "below_conduction_band_eV": 1.62}]}, "ground_state": {"method": "r²SCAN", "program": "our DFT code", "energy_above_hull_meV_per_atom": 0, "magnetic_order": "none"}, "notes_on_the_results": {"notes": ["VASP then ran HSE06 on four of the defect's structures and on the perfect cell, with the atoms held. Those are the states that were stable in r²SCAN or might become so, and the hybrid hasn't tested any other charge. The valence-band top is the perfect cell's highest level, moved by r²SCAN's step from its k-point to the true top, and the gap of 2.9 eV is HSE06's by our DFT code. These values leave out spin–orbit coupling, which narrows the ground state's gap by 0.16 eV.", "As the Fermi level rises through the gap, the defect's charge goes from +1 to −1. (+1/−1) lies 1.28 eV above the valence-band top and 1.62 eV below the conduction-band bottom. It takes more than one electron at once (negative U), and there the charge 0 lies 0.29 eV higher.", "Counting from the valence-band top, the study from r²SCAN's energies, in the same gap, has (+1/0) at 1.07 eV; (0/−1) at 1.23 eV. That study's energy at a charge of 0 isn't plain r²SCAN's, whose self-interaction tends to spread a carrier. The trapped hole's energy is taken from its orbital, as calculated in the same structure without that carrier.", "At a charge of +1, it has 1 Sb at 1.77 Å. At a charge of −1, it has 1 B at 1.32 Å.", "With self-interaction taken out, the study in r²SCAN traps a hole 1.23 eV from the valence-band top, at a charge of 0. Methods can differ by half an eV or more on such a carrier, even on one structure.", "HSE06 often makes so wide a gap too narrow, by a few tenths of an eV or, in the widest, by over 2 eV, so levels may lie further from one edge or both than is given, and one just inside the true gap may be missed."]}, "run_times": {"this_property": ["Our DFT code, r²SCAN single point (16 atoms, 50 k-points): 10 s on 4 vCPUs (Intel Xeon).", "Our DFT code, HSE06 single point with band energies (16 atoms, 50 k-points, bands at 1 k-point): 49 s on 16 vCPUs (Intel Xeon).", "Our DFT code, r²SCAN single point with band energies (16 atoms, 108 k-points, bands at 4 k-points): 16 s on 4 vCPUs (Intel Xeon).", "Our DFT code, r²SCAN DFPT Γ-point phonons, permittivity and Born charges with their ground state (16 atoms, 81 k-points, further k-points of its own for the field's response): 46 s on 16 vCPUs (AMD EPYC).", "pydefect, finite-size charge corrections, 20 runs: 2 to 4 s each on 4 vCPUs (Intel Xeon), summing to 50 s.", "Its runs, timed or not, include those on the perfect crystal, and the semilocal search for the defect's structures."]}}